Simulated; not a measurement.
{"property": "migration barrier of a dopant or an impurity", "host": "GaP", "host_structure": "zinc-blende", "guest": "Sn", "defect": "interstitial Sn", "charge": 2, "unpaired_electrons": 0, "choice_of_charge": "A rough first look in r²SCAN tried the charges +4, +2 and 0, and set aside +4, for which it had no lowest form that held its carriers. This one was taken as the lowest of the rest over part of the gap. It needn't be the stable one at a given Fermi level.", "definition": "The highest point of the lowest path that was found on which the guest can travel without end in at least one direction, counted from the defect's lowest form (a form is a relaxed local minimum), at a fixed charge and spin. As for diffusion in equilibrium, the path needn't pass through that form, though a guest that starts there has to get out of it first. The guest may take a host atom's site while that atom stays beside it (within 3.3 Å for the lowest form, unless the path has a lower one, and about 4.7 Å on the way, or 0.3 Å more in the larger cell). It leaves out the energy to form the defect, and any trapping at others.", "method": "Plane-wave PAW DFT in our DFT code, on the host's r²SCAN lattice, with the supercell fixed and all atoms free. Forms were relaxed from many starts and joined by climbing-image elastic bands, in r²SCAN at 420 eV, in 64 sites with 2×2×2 k-points. The search then went on from its low forms and hops in 216 sites with one mean-value k-point. In all it took 130 relaxations and 89 bands in r²SCAN. r²SCAN's barrier is from single points on the deciding structures, at 520 eV with 2×2×2 k-points. HSE06's adds to each of those the change from r²SCAN to HSE06 in the 64-site cell, where both relaxed the forms and the bands. HSE06 had no search of its own. The barrier has no spin polarisation. Single points at 420 eV, with the searches' k-points, then tested the lowest form and the highest saddle against r²SCAN's triplet and, if that lay under 2.5 eV above, against a start with opposite spins. Warnings about magnetism can come from those. A charged cell has a uniform background, and no correction, which would nearly cancel in a barrier. There is no zero-point, thermal, spin–orbit or added dispersion term.", "known_errors": "Against measured barriers of interstitials, r²SCAN missed 13 in covalent semiconductors, mostly silicon, by 0.11 eV on average (at worst 0.75 too low); 5 of H, Li and He in TiO₂, SnO₂ and In₂O₃ by 0.42 eV on average (at worst 1.15 too low); and 10 loosely measured ones, most in nitrides, by 0.43 eV on average (at worst 1.15 too low). HSE06 did about as well. None was of a halogen or in HfO₂, ZrO₂ or Al₂O₃, and a measured barrier can include trapping or be along a harder direction. The search can miss a lower form or path. A second one, with other random starts and twice the effort, moved 3 of 97 barriers by over 0.1 eV. VASP, on the same structures, came within 0.02 eV of 18 r²SCAN barriers of closed-shell defects in hosts with a gap, on average, and 0.11 at worst.", "migration_barrier_eV": {"r2SCAN": 1.29, "HSE06": 1.35}, "r2SCAN_barrier_is_for_travel": "in all three dimensions", "directions": {"about": "These are r²SCAN's as relaxed, and those by extent count from form A. Directions and planes are in the conventional cell, and stand for their equivalents, which together may span more dimensions than one path does. All but the lowest had a lighter search, and so are upper bounds.", "r2SCAN_barriers_by_extent_of_travel_eV": {"in all three dimensions": 1.29}, "if_it_never_rests_on_a_host_site": {"r2SCAN_barrier_eV": 0.78, "from_a_form_whose_r2SCAN_energy_is_eV": 0.58, "which_is": "Sn between the sites. Nearest to the guest are 4 Ga at 2.69 Å and 6 P at 2.79 to 2.80 Å."}}, "path": {"about": "Structures and energies here are r²SCAN's as relaxed, before the final single points, and energies count from form A. A letter stands for all of a form's copies by symmetry, and a hop may be taken either way. Up to five of the lowest forms are listed, with those on the path. Other atoms than those named may lie well off their sites.", "forms": {"A": {"r2SCAN_energy_eV": 0.0, "is": "Sn on a site of Ga, with a displaced Ga atom 4.6 Å from it. Nearest to the guest are 4 P at 2.49 to 2.50 Å."}, "B": {"r2SCAN_energy_eV": 0.11, "is": "Sn on a site of Ga, with a displaced Ga atom 3.0 Å from it. Nearest to the guest are 4 P at 2.48 to 2.58 Å and 1 Ga at 2.97 Å."}, "C": {"r2SCAN_energy_eV": 0.13, "is": "Sn on a site of Ga, with a displaced Ga atom 2.7 Å from it. Nearest to the guest are 4 P at 2.50 to 2.55 Å and 1 Ga at 2.71 Å."}, "D": {"r2SCAN_energy_eV": 0.58, "is": "Sn between the sites. Nearest to the guest are 4 Ga at 2.69 Å and 6 P at 2.79 to 2.80 Å."}, "E": {"r2SCAN_energy_eV": 0.9, "is": "Sn between the sites. Nearest to the guest are 4 P at 2.55 Å and 6 Ga at 2.92 Å."}, "F": {"r2SCAN_energy_eV": 0.91, "is": "Sn on a site of Ga, with a displaced Ga atom 3.2 Å from it. Nearest to the guest are 4 P at 2.49 to 2.54 Å."}}, "hops": [{"hop": 1, "between": ["B", "A"], "largest_moves": "Ga by 2.3 Å", "r2SCAN_energies_along_it_eV": [0.11, 0.45, 1.22, 0.7, 0.16, 0.0]}, {"hop": 2, "between": ["C", "A"], "largest_moves": "Ga by 2.3 Å and Ga by 2.2 Å", "r2SCAN_energies_along_it_eV": [0.13, 0.32, 0.77, 1.08, 0.88, 0.5, 0.14, 0.0]}, {"hop": 3, "between": ["D", "C"], "largest_moves": "Ga by 2.6 Å and Sn by 2.3 Å", "r2SCAN_energies_along_it_eV": [0.58, 0.74, 0.84, 1.06, 1.29, 0.87, 0.26, 0.13], "is_the_highest": true}], "a_sequence_of_hops_that_repeats": [1, 2, 3, 3, 2, 1], "at_the_highest_saddle": "Nearest to the guest are 3 P at 2.44 to 2.59 Å, 1 Ga at 2.77 Å and 1 Ga at 3.00 Å."}, "r2SCAN_as_relaxed_by_sites_in_the_supercell_eV": {"64": 1.33, "216": 1.29, "64, for the larger cell's form and saddle": 1.33}, "structures": {"about": "The cells are the host's r²SCAN ones. The atoms are those within 4.5 Å of the guest, in Å from it, as r²SCAN relaxed them. The saddle needn't lie beside the lowest form.", "space_group": "F-43m (216)", "conventional_cell_ang": [[5.451, 0.0, 0.0], [0.0, 5.451, 0.0], [0.0, 0.0, 5.451]], "supercell_ang": [[0.0, -16.353, 0.0], [-16.353, 0.0, 0.0], [0.0, 0.0, -16.353]], "lowest_form": ["Sn 0.00 0.00 0.00", "P -1.46 -1.44 -1.42", "P 1.44 1.46 -1.42", "P 1.43 -1.43 1.47", "P -1.45 1.45 1.43", "Ga 0.01 -2.76 -2.74", "Ga 2.76 -0.01 -2.74", "Ga 2.76 -2.76 0.00", "Ga -0.03 2.78 -2.74", "Ga -2.78 0.03 -2.74", "Ga 2.77 0.02 2.78", "Ga -0.02 -2.77 2.78", "Ga -2.77 -2.78 0.02", "Ga 2.79 2.77 0.02", "Ga -2.79 2.79 -0.02", "Ga 0.11 2.89 2.69", "Ga -2.89 -0.11 2.69", "P 1.35 -1.35 -4.07"], "highest_saddle": ["Sn 0.00 0.00 0.00", "P 2.16 -0.79 0.79", "P -1.02 2.28 0.67", "P -1.02 -0.67 -2.28", "Ga -0.33 1.95 -1.95", "Ga 0.56 -2.08 2.08", "Ga -2.35 0.80 2.03", "Ga -2.35 -2.03 -0.80", "P -0.85 -0.57 3.28", "P -0.85 -3.28 0.57", "P -3.62 -0.57 0.57", "P 1.98 2.26 -2.26", "Ga 3.33 0.85 2.02", "Ga 3.33 -2.02 -0.85", "Ga 0.54 3.55 1.97", "Ga 0.54 -1.97 -3.55", "P 1.87 2.15 3.31", "P 1.87 -3.31 -2.15", "Ga -2.36 3.62 -0.81", "Ga -2.36 0.81 -3.62"]}, "warnings_in_any_run_including_those_set_aside": {"cutoff_below_recommended": "The cutoff of 420 eV is below the recommended 500 eV.", "neb_end_point": "The last end point has a residual force of 0.0547 eV/Å, so the barrier from this end point is underestimated.", "lost_moment": "An atom or the cell lost its initial magnetic moment."}, "run_times": ["a first look at one charge, with several r²SCAN relaxations side by side, in our DFT code (65 atoms): 408 s on 16 vCPUs (AMD EPYC).", "a stretch of the search, which is many r²SCAN relaxations and elastic bands, in our DFT code, 7 runs (65 to 217 atoms): 1,458 to 6,798 s each on 16 vCPUs (AMD EPYC).", "r²SCAN single point, in our DFT code, 2 runs (65 atoms): 51 to 76 s each on 16 vCPUs (AMD EPYC, Intel Xeon).", "r²SCAN single point, at the higher cutoff and on the finer mesh, in our DFT code, 6 runs (217 atoms): 299 to 350 s each on 16 vCPUs (AMD EPYC).", "relaxations in r²SCAN and then in HSE06, in our DFT code, 3 runs (65 atoms): 158 to 274 s each on 16 vCPUs (AMD EPYC).", "elastic bands in r²SCAN and then in HSE06, with their ends' relaxations, in our DFT code, 3 runs (65 atoms): 894 to 2,063 s each on 16 vCPUs (AMD EPYC, Intel Xeon).", "HSE06 single point, in our DFT code (65 atoms): 117 s on 16 vCPUs (AMD EPYC).", "r²SCAN single points that test a closed shell against spin-polarised states, in our DFT code (217 atoms): 591 s on 16 vCPUs (AMD EPYC).", "r²SCAN and HSE06 single points that test a closed shell against spin-polarised states, in our DFT code, 2 runs (65 atoms): 903 to 1,064 s each on 16 vCPUs (AMD EPYC)."]}